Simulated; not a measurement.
{"film": "Ir", "face": "Ir(211)", "precursor": "Ir(C2H4)2(acac)", "co_reactants": ["O2"], "abbreviations": {"Hacac": "acetylacetone (enol), C5H8O2", "acac": "acetylacetonate, C5H7O2"}, "about": "A calculated cycle of thermal atomic layer deposition (ALD), in growth on one face of the film itself, so it says nothing of nucleation on another material. Its values are calculated, and use a measurement only where they say so. The precursor and the process may never have been tried, and volatility wasn't calculated. * marks an adsorbed species, (g) a gas and (s) a solid. Formulas show which atoms are joined, and no multiple bonds.", "caveat": "In rev-vdW-DF2's tests of this slab with Cl, CO and an adatom, a finer k-mesh than the energies' moved an energy of adsorption by up to 0.008 eV (0.4%), a wider cell (where the site was the same) by 0.009 eV (0.5%), and more held layers by 0.02 eV (1.2%), where the percentages are of those energies' mean size.", "series": ["Thermal ALD on Ir(211) with O2, in which the metal's precursor changes", "Thermal ALD on Ir(211) from Ir(C2H4)2(acac), in which the co-reactant changes", "Thermal ALD from Ir(C2H4)2(acac) and O2, in which the film or its face changes"], "conditions": "Ir(C2H4)2(acac) at 10 Pa for 2 s, then O2 at 100 Pa for 10 s, each followed by 5 s in vacuum.", "method": {"slab": "The slab was cut from the crystal at rev-vdW-DF2's lattice (a = 3.859 Å), and is 8.5 Å thick, with its lowest 50% of atoms held. It has (111) terraces three atoms wide, between (100) steps.", "dft": "Plane-wave PAW DFT in our DFT code. Each adsorbed fragment and each step was calculated alone on a slab about 11 to 14 Å wide. Learned potentials proposed poses and paths, and rev-vdW-DF2 gave the structures and the adsorbates' harmonic vibrations. r²SCAN+rVV10, optB88-vdW and RPBE are single points on those. optB88-vdW is close kin to rev-vdW-DF2, so their agreement shows little. RPBE has no dispersion, and can leave a molecule unbound on those structures, which acts as a false barrier to its landing, so its kinetics means little for bulky precursors.", "network": "The steps were listed by rule: the loss of each ligand, the scissions of small fragments, chosen transfers of H and of ligands, and the ways to volatile products. A step outside that list may be faster. A metal complex or silane that any of our cycles doses is taken only in the pose in which it lands, even where a step makes it on the face. Some have a form that is lower by 0.2 to about 2 eV, so such a step can be far too slow. A larger ligand breaks down only by the one or two routes that a rough search with the learned potential PET-MAD found easiest, and takes H in one order. That choice matters: for one Ru precursor, adding other cycles' carbon fragments cut the growth 7 to 600 times, and the precursor's own deposition thousands of times.", "rates": "Harmonic transition-state theory, on the adsorbates' own modes less a saddle's lowest, with those under 50 cm⁻¹ raised to that, and ideal gases with their full entropy. There's no tunnelling, and equivalent paths count once. Diffusion and a molecule's landing in its adsorbed state are assumed to have no barrier. An atom joins or leaves a solid, with no barrier, as a bare adatom. On a flat face a lone one usually lies well above the solid, so the last ligand may leave more easily at a real step or island. A metal atom can also do so with one of the face's O, as at a kink, and in a further run with one halogen. Either can give etching, which may or may not be real. Where DFT's layers of a compound film's own elements, or of Al or Zn, gather into islands, atoms also pass straight between those and the solids, which can speed etching as well as growth, though a step's values are a lone adatom's. Other atoms first have to leave theirs.", "simulation": "Our own mean-field rate equations, with 15 sites a nm² and nothing fitted to measurements, ran from the clean face for up to 100 cycles. Residues can go on building up for thousands, so even a growth that isn't marked as still changing may later fall, or stop. By-products never return, one with a metal, Si or B but no C or H leaves no faster than its vapour pressure in that functional allows (where it isn't also a reactant, and the calculated solids and 100 Pa of O2 can make it up; RPBE's is often many powers of ten above the others', and can give false etching), and the face keeps its structure. In a cycle, residues stay on top and block the face, and a solid that their chemical potentials favour is only noted. The precursor was also run by itself, on the steps that all its cycles on this face share, and once more with its metal's carbides, nitrides, oxides and phosphides free to grow and one atomic layer of the film within reach. Any carbon of its own can also become graphite, with no barrier, in a third such run, and in no other. In those three its own O, and its N except on a nitride, are crowded as its other fragments are. No other solid has a surface of its own, so the model can miss the growth of an oxide that ends a real window. The cycles ended sooner only where they repeated exactly, or were very slow to integrate. Any others are marked as still changing if their deposit varied by over 5% plus 0.005 atoms a nm² in the last 30, unless they swing. A swing's mean can depend on the time steps. Bare foreign adatoms that are under 1e-20 a site name no solid, unless the face also holds islands of them, or bare carbon chains.", "crowding": "A fragment's binding weakens as in DFT's layers of it, or of one with the same two or more atoms other than H, and steeply beyond the densest, which a small cell can make too sharp for a large ligand. Any other, and NH3, is raised by the layer's spreading pressure times its van der Waals footprint, and if it's volatile by at most its binding. Any attraction in DFT's layers is left out, unless single atoms gather into islands. A gas with a calculated vapour pressure counts as volatile above 1e-4 Pa, a sharp switch that can itself start or stop the growth. Only this cycle's own layers lend their curves, so another cycle on this face may crowd the same fragment differently. A molecule that may lie on top of the layer takes almost no room, so one that evaporates slowly can pile up past a layer. A metal complex's saddle is raised as its reactants are, and any other by the mean of its two sides. There are no hydrogen bonds between unlike species, so NH3 and H2O are hindered too much. In 5678 of our rev-vdW-DF2 calculations of a fragment or a saddle in a layer of another, made after this rule was chosen, the mean rise was 0.52 eV, and 0.80 eV by this rule, whose mean error was 0.50 eV (77% of the rises' mean size). 40% of those layers were of O, CO, Cl or F, and 75% on pure metals. A full layer can jam, since a step's products need their whole size in it, which can give a false lack of growth. Growth can be very sensitive to those sizes: making one residue 7% smaller cut one cycle's a hundredfold, and giving fragments that differ only in H their own sizes, in place of one, moved some onsets by over 200 K, in several functionals alike. The model also assumes that H crowds only H, that bare metal atoms crowd only each other, that a co-reactant's own O, N, halogen, Si, B, Al or Zn species crowd only each other (but for O beside a halide or oxide precursor), and that all the rest crowd each other. In DFT's layers those groups do crowd each other. The assumption stands in for a real layer's defects and for reactions on top of it, so the groups' amounts can add up to more than a real face holds. One further run has a single group. Where a layer was calculated in two cells, and its lone fragment binds more strongly in the wider one than in the narrower, that gain is left out, as is any smaller repulsion."}, "checks_against_measurements": ["This model missed our pass mark against published processes (70% of each outcome right, and temperatures within 50 K, better than guessing their median and 75% in order). So did an earlier version, whose cases guided its changes. It ran at its own doses, on flat faces, and is fitted to no case, but wasn't built blind to any. Growth counted, self-limited or not, at any temperature that the paper tried, unless one foreign solid stayed favoured. The figures are rev-vdW-DF2's. Its new cases are too few for a pass. Of 6 processes that grew the metal, it grew it in 3, but all of those are just old cases with one more dose. In 6 that grew an oxide or a nitride, it grew no metal, but nothing else either. For 7 precursors, its temperatures of decomposition were a mean 219 K from the published ones (42% of the absolute temperature; +162 K with its sign), or 120 K (23%; +40 K) if their carbon can become graphite, against 85 K for guessing their median. Many of the published ones are only upper bounds, and one is disputed. On the old cases, which are no test of the changes, it grew the metal in 19 of the 24 that did (RPBE in 4, and rev-vdW-DF2 in 2 if every adsorbate crowds every other), and wrongly in 3 of the 11 that didn't. It was off by 78 K (16%; +58 K) in 18 lowest reported temperatures of growth, against 47 K for guessing, and by 267 K (50%; +255 K) in 8 of decomposition, or 126 K (24%; +37 K) with graphite, against 86 K. Temperatures outside 50 to 650 °C count as those ends, and without graphite 9 of the 15 precursors didn't decompose below 650 °C. Most of the processes that grew the metal burn the ligands of Ru, Rh or Ir, and none confirms the model's growth from a chloride, or of a silicide or an aluminide.", "Against the tabulated enthalpies of 26 whole reactions of 12 precursors (halides, carbonyls and RuO₄), for each molecule of precursor, the mean absolute error was 1.57 eV (47% of the mean size) in rev-vdW-DF2, 1.59 (47%) in r²SCAN+rVV10, 1.94 (57%) in optB88-vdW and 1.76 (52%) in RPBE. Every one was too far uphill in every method, so the methods' spread doesn't show this error. VASP repeated three of them in all but RPBE, and was a further 0.05 to 0.36 eV uphill (2% to 13% of the error). In rev-vdW-DF2, 93 differences between them of over 0.3 eV (5.1 on average) were 15% off, and 95% had the right sign. So rev-vdW-DF2 missed our pass mark (0.5 eV and 15%). For 3 that burn two precursors' ligands, the mean absolute error was 5.53 eV (8.9% of the mean size) in rev-vdW-DF2, 4.46 (7.1%) in r²SCAN+rVV10, 5.67 (9.1%) in optB88-vdW and 4.88 (7.8%) in RPBE. So rev-vdW-DF2 missed our pass mark (the same).", "Against 15 barriers of small molecules on Ru, Rh, Ir and NiAl, derived from measurements (three are those of functionals that match molecular beams, one of them RPBE), the mean absolute error was 0.41 eV (46% of the mean size) in rev-vdW-DF2, 0.50 (55%) in r²SCAN+rVV10, 0.35 (39%) in optB88-vdW and 0.16 (18%) in RPBE. On average rev-vdW-DF2 put the 7 from the gas 0.56 eV (77%) too low, the 5 splittings on the surface 0.29 eV (31%) too low and the 3 recombinations 0.28 eV (22%) too high. In rev-vdW-DF2, 29 differences between them of over 0.2 eV (0.87 on average) were 58% off, and 86% had the right sign. So rev-vdW-DF2 missed our pass mark (0.2 eV and 25%, with differences under 50% off and 85% right in sign). RPBE met it. Trends between faces are barely tested. No measured case had a halogen, a precursor or a large ligand, or was on Mo or a silicide.", "Against 9 binding energies of H, O and small molecules on Ru, Rh and Ir, derived from measurements, the mean absolute error was 0.33 eV (29% of the mean size) in rev-vdW-DF2, 0.49 (43%) in r²SCAN+rVV10, 0.33 (29%) in optB88-vdW and 0.29 (25%) in RPBE. In rev-vdW-DF2, all of them were too strong. RPBE's error is mostly that of NH₃ and two alkanes, which it binds too weakly or not at all. In rev-vdW-DF2, 7 differences between them of over 0.2 eV (0.61 on average) were 25% off, and 100% had the right sign. So rev-vdW-DF2 missed our pass mark (0.2 eV and 25%, with differences under 50% off and 85% right in sign). Trends between faces are barely tested. No measured case had a halogen, a precursor or a large ligand, or was on Mo or a compound."], "this_network": {"fragments": 71, "steps": {"with a saddle": 131, "with no saddle on their lowest proposed path": 2, "with an estimated top": 2}, "layers": 12}, "how_steps_are_given": "Each functional's list is the reaction energy and the barrier (electronic, in eV), and log10 of the rate constant per second at 200, 300 and 400 °C. All are for the bare face, and count from reactants that lie apart, so crowding changes them. A rate is the constant times each reactant's coverage, and a landing's is for one site at its dose's pressure. The bonds and the prefactor are rev-vdW-DF2's, and the prefactor goes with the electronic barrier at 300 °C. The lists of fastest steps rank only scissions, chosen transfers and desorption, and not additions or most other reverse steps, which may be faster.", "cycle": {"simulation": "rev-vdW-DF2's at 300 °C", "outcome": "self-limited growth", "its last cycle's balance for each Ir atom, to two figures, without traces but with side reactions, which an endless supply of gas can make huge": "Ir(C2H4)2(acac)(g) + 4.8 O2(g) → Ir(s) + 0.96 C2H4(g) + 3.3 CO2(g) + 3.8 CO(g) + 4.4 H2(g) + 1.2 H2O(g)", "route": "One closed route along that cycle's net flows, for one unit of Ir. Others run beside it, so its net reaction needn't be the balance.", "net": {"reaction": "Ir(C2H4)2(acac)(g) + 7/2 O2(g) → Ir(s) + 9 CO(g) + 15/2 H2(g)", "electronic energy, and free energy at 200, 300 and 400 °C with each gas at 1 bar, in eV": {"rev-vdW-DF2": [-2.73, -12.64, -14.31, -16.0], "r²SCAN+rVV10": [-1.38, -11.29, -12.97, -14.65], "optB88-vdW": [-3.25, -13.16, -14.84, -16.52], "RPBE": [-3.73, -13.64, -15.32, -17.0]}, "agreement": "The functionals agree on the sign at 300 °C, where they differ by up to 2.35 eV, or 16% of its mean size.", "by_other_methods": {"about": "Enthalpy at 298 K, partly from measurement. The gases and the solid's free atoms are in each method, in Gaussians, with rev-vdW-DF2's vibrations. The atoms condense by their elements' measured enthalpies of sublimation (CRC Handbook, 2000), and a compound forms from its elements in rev-vdW-DF2. It has no spin–orbit coupling, whose lowering of a heavy atom would put deposition further downhill. No rate or simulation uses it. Against the tabulated enthalpies of 12 reductions of gaseous halides and oxides by H₂, the mean absolute error was 0.46 eV (20% of the mean size) in ωB97M-V, 0.55 (23%) in ωB97M(2) and 0.35 (15%) in CCSD(T). So ωB97M-V missed our pass mark (0.5 eV and 15%). On the 26 reactions by which the slabs' methods were checked, the mean absolute error was 0.72 eV (21% of the mean size) in ωB97M-V, 0.85 (25%) in ωB97M(2) and 0.32 (9.4%) in CCSD(T). On the 3 that burn ligands, the mean absolute error was 1.68 eV (2.7% of the mean size) in ωB97M-V, 1.68 (2.7%) in ωB97M(2) and 0.32 (2.1%) in CCSD(T) (on the 1 that gave a value). No scored case had Rh or Ir.", "enthalpy_at_25_°C_eV": {"CCSD(T)": -7.85, "ωB97M-V": -7.25, "ωB97M(2)": -6.82}}}, "doses": [{"dose": "Ir(C2H4)2(acac)", "sum": "Ir(C2H4)2(acac)(g) + 7/3 IrO3* → 10/3 Ir(s) + 9 CO(g) + 15/2 H2(g)", "steps": [{"step": "Ir(C2H4)2(acac)(g) → Ir(C2H4)2(acac)*", "rev-vdW-DF2": [-3.2, 0.0, 3.6, 3.6, 3.6], "r²SCAN+rVV10": [-3.92, 0.0, 3.6, 3.6, 3.6], "optB88-vdW": [-3.1, 0.0, 3.6, 3.6, 3.6], "RPBE": [-0.46, 0.0, 1.6, 0.8, 0.2]}, {"step": "Ir(C2H4)2(acac)* → Ir(C2H4)2* + acac*", "note": "Its top is the highest of several saddles.", "rev-vdW-DF2": [-2.22, 0.04, 13.0, 13.1, 13.1], "r²SCAN+rVV10": [-2.28, 0.17, 12.3, 12.7, 13.0], "optB88-vdW": [-2.11, 0.0, 13.0, 13.1, 13.1], "RPBE": [-2.51, 0.0, 13.0, 13.1, 13.1], "bonds_at_the_saddle": "Ir–O 2.66 Å", "log10_prefactor": 13.5}, {"step": "acac* → CH3C(CH)O* + CH3CO*", "rev-vdW-DF2": [-0.55, 0.65, 6.5, 7.7, 8.5], "r²SCAN+rVV10": [-0.6, 0.68, 6.2, 7.4, 8.3], "optB88-vdW": [-0.56, 0.64, 6.7, 7.8, 8.6], "RPBE": [-0.72, 0.66, 6.5, 7.6, 8.5], "bonds_at_the_saddle": "C–C 2.10 Å", "log10_prefactor": 13.4}, {"step": "Ir(C2H4)2* → Ir(C2H4)* + C2H4*", "rev-vdW-DF2": [-0.76, 0.13, 11.2, 11.5, 11.7], "r²SCAN+rVV10": [-0.77, 0.11, 11.4, 11.7, 11.8], "optB88-vdW": [-0.78, 0.15, 11.0, 11.3, 11.5], "RPBE": [-0.96, 0.13, 11.2, 11.5, 11.7], "bonds_at_the_saddle": "Ir–C 2.31 Å", "log10_prefactor": 12.6}, {"step": "CH3C(CH)O* → CH3CO* + CH*", "rev-vdW-DF2": [-0.5, 1.0, 2.5, 4.3, 5.5], "r²SCAN+rVV10": [-0.59, 1.05, 2.0, 3.9, 5.2], "optB88-vdW": [-0.44, 1.09, 1.6, 3.5, 4.9], "RPBE": [-0.51, 1.11, 1.4, 3.4, 4.7], "bonds_at_the_saddle": "C–C 1.78 Å", "log10_prefactor": 13.1}, {"step": "IrO3* → IrO2* + O*", "times": "7/3", "rev-vdW-DF2": [-1.4, 0.36, 9.1, 9.7, 10.2], "r²SCAN+rVV10": [-1.52, 0.43, 8.3, 9.1, 9.7], "optB88-vdW": [-1.39, 0.35, 9.1, 9.8, 10.3], "RPBE": [-1.37, 0.29, 9.8, 10.3, 10.7], "bonds_at_the_saddle": "Ir–O 2.78 Å", "log10_prefactor": 12.9}, {"step": "Ir(C2H4)* → Ir* + C2H4*", "rev-vdW-DF2": [0.06, 0.67, 5.2, 6.5, 7.3], "r²SCAN+rVV10": [0.06, 0.67, 5.3, 6.5, 7.3], "optB88-vdW": [0.07, 0.67, 5.2, 6.5, 7.3], "RPBE": [0.22, 0.84, 3.5, 5.0, 6.1], "bonds_at_the_saddle": "Ir–C 3.08 Å", "log10_prefactor": 12.4}, {"step": "CH3CO* → CH2CO* + H*", "times": "2", "rev-vdW-DF2": [0.04, 1.0, 3.5, 5.1, 6.2], "r²SCAN+rVV10": [0.0, 0.93, 4.3, 5.7, 6.8], "optB88-vdW": [0.1, 1.11, 2.3, 4.1, 5.4], "RPBE": [0.13, 1.13, 2.2, 4.0, 5.3], "bonds_at_the_saddle": "C–H 1.49 Å", "log10_prefactor": 13.9}, {"step": "IrO2* → IrO* + O*", "times": "7/3", "rev-vdW-DF2": [-0.89, 0.36, 9.4, 10.1, 10.6], "r²SCAN+rVV10": [-0.86, 0.49, 8.0, 9.0, 9.6], "optB88-vdW": [-0.9, 0.35, 9.5, 10.2, 10.6], "RPBE": [-1.19, 0.12, 12.0, 12.2, 12.4], "bonds_at_the_saddle": "Ir–O 2.44 Å", "log10_prefactor": 13.3}, {"step": "C2H4* → CH2CH* + H*", "times": "2", "rev-vdW-DF2": [-0.37, 0.27, 10.9, 11.2, 11.5], "r²SCAN+rVV10": [-0.5, 0.19, 11.7, 11.9, 12.0], "optB88-vdW": [-0.31, 0.34, 10.1, 10.6, 10.9], "RPBE": [-0.34, 0.3, 10.6, 11.0, 11.2], "bonds_at_the_saddle": "C–H 1.53 Å", "log10_prefactor": 13.6}, {"step": "CH2CH* → CH2C* + H*", "times": "2", "rev-vdW-DF2": [-0.17, 0.55, 8.1, 9.0, 9.5], "r²SCAN+rVV10": [-0.26, 0.52, 8.4, 9.2, 9.8], "optB88-vdW": [-0.08, 0.65, 7.1, 8.1, 8.8], "RPBE": [-0.07, 0.7, 6.5, 7.6, 8.4], "bonds_at_the_saddle": "C–H 1.36 Å", "log10_prefactor": 13.8}, {"step": "IrO* → Ir(s) + O*, as at a kink, with no saddle by assumption", "times": "7/3", "reaction_energy_eV": {"rev-vdW-DF2": -0.42, "r²SCAN+rVV10": -0.43, "optB88-vdW": -0.41, "RPBE": -0.21}}, {"step": "CH2C* + O* → CH2CO*", "times": "2", "rev-vdW-DF2": [0.51, 1.04, 1.5, 3.4, 4.7], "r²SCAN+rVV10": [0.65, 1.05, 1.3, 3.3, 4.7], "optB88-vdW": [0.45, 1.08, 1.0, 3.0, 4.4], "RPBE": [0.34, 1.37, -2.0, 0.5, 2.3], "bonds_at_the_saddle": "C–O 1.83 Å", "log10_prefactor": 12.5}, {"step": "CH2CO* → CO* + CH2*", "times": "4", "rev-vdW-DF2": [-1.27, 0.03, 12.3, 12.3, 12.3], "r²SCAN+rVV10": [-1.44, 0.0, 12.6, 12.6, 12.6], "optB88-vdW": [-1.28, 0.05, 12.1, 12.2, 12.2], "RPBE": [-1.38, 0.02, 12.4, 12.4, 12.4], "bonds_at_the_saddle": "C–C 1.54 Å", "log10_prefactor": 12.6}, {"step": "CH2* → CH* + H*", "times": "4", "rev-vdW-DF2": [-0.4, 0.49, 8.3, 9.0, 9.6], "r²SCAN+rVV10": [-0.51, 0.47, 8.5, 9.3, 9.8], "optB88-vdW": [-0.3, 0.57, 7.5, 8.4, 9.0], "RPBE": [-0.27, 0.56, 7.5, 8.4, 9.1], "bonds_at_the_saddle": "C–H 1.22 Å", "log10_prefactor": 13.4}, {"step": "CH* → C* + H*", "times": "5", "rev-vdW-DF2": [0.05, 0.94, 4.4, 6.0, 7.1], "r²SCAN+rVV10": [-0.08, 0.89, 4.9, 6.4, 7.4], "optB88-vdW": [0.09, 0.99, 3.9, 5.5, 6.7], "RPBE": [0.12, 0.99, 3.9, 5.5, 6.7], "bonds_at_the_saddle": "C–H 1.51 Å", "log10_prefactor": 14.2}, {"step": "C* + O* → CO*", "times": "5", "rev-vdW-DF2": [-0.77, 1.3, -0.9, 1.5, 3.2], "r²SCAN+rVV10": [-0.7, 1.4, -1.9, 0.7, 2.5], "optB88-vdW": [-0.83, 1.34, -1.3, 1.1, 2.9], "RPBE": [-1.08, 1.45, -2.5, 0.2, 2.1], "bonds_at_the_saddle": "C–O 1.97 Å", "log10_prefactor": 13.0}, {"step": "CO* → CO(g)", "times": "9", "rev-vdW-DF2": [2.45, 2.45, -9.7, -5.3, -2.3], "r²SCAN+rVV10": [2.71, 2.71, -12.5, -7.6, -4.2], "optB88-vdW": [2.4, 2.4, -9.1, -4.8, -1.9], "RPBE": [2.14, 2.14, -6.4, -2.6, 0.1], "log10_prefactor": 16.2}, {"step": "2 H* → H2*, with no saddle by assumption", "times": "15/2", "note": "Many starts of H2* fell apart as they relaxed on the learned potential PET-MAD, so the simulation lets it split and rejoin with no saddle, beside any path that has one. DFT didn't test that.", "reaction_energy_eV": {"rev-vdW-DF2": 1.48, "r²SCAN+rVV10": 1.76, "optB88-vdW": 1.35, "RPBE": 1.31}}, {"step": "H2* → H2(g)", "times": "15/2", "rev-vdW-DF2": [0.06, 0.06, 11.6, 11.6, 11.5], "r²SCAN+rVV10": [0.07, 0.07, 11.5, 11.5, 11.4], "optB88-vdW": [0.07, 0.07, 11.4, 11.4, 11.4], "RPBE": [-0.02, 0.0, 12.4, 12.2, 12.1], "log10_prefactor": 12.1}, {"step": "Ir* → Ir(s)", "reaction_energy_eV": {"rev-vdW-DF2": -0.52, "r²SCAN+rVV10": -0.51, "optB88-vdW": -0.49, "RPBE": -0.47}}]}, {"dose": "O2", "sum": "7/3 Ir(s) + 7/2 O2(g) → 7/3 IrO3*", "steps": [{"step": "O2(g) → O2*", "times": "7/2", "rev-vdW-DF2": [-2.56, 0.0, 5.2, 5.1, 5.1], "r²SCAN+rVV10": [-2.52, 0.0, 5.2, 5.1, 5.1], "optB88-vdW": [-2.58, 0.0, 5.2, 5.1, 5.1], "RPBE": [-1.97, 0.0, 5.2, 5.1, 5.1]}, {"step": "O2* → 2 O*", "times": "7/2", "rev-vdW-DF2": [-2.69, 0.01, 13.0, 13.0, 13.0], "r²SCAN+rVV10": [-2.9, 0.04, 12.7, 12.8, 12.8], "optB88-vdW": [-2.71, 0.0, 13.0, 13.1, 13.1], "RPBE": [-2.59, 0.0, 13.0, 13.1, 13.1], "bonds_at_the_saddle": "O–O 1.54 Å", "log10_prefactor": 13.1}, {"step": "Ir(s) + O* → IrO*, as at a kink, with no saddle by assumption", "times": "7/3", "reaction_energy_eV": {"rev-vdW-DF2": 0.42, "r²SCAN+rVV10": 0.43, "optB88-vdW": 0.41, "RPBE": 0.21}}, {"step": "IrO* + O* → IrO2*", "times": "7/3", "rev-vdW-DF2": [0.89, 1.26, -0.7, 1.7, 3.3], "r²SCAN+rVV10": [0.86, 1.35, -1.7, 0.8, 2.6], "optB88-vdW": [0.9, 1.25, -0.6, 1.7, 3.3], "RPBE": [1.19, 1.31, -1.2, 1.2, 2.9], "bonds_at_the_saddle": "Ir–O 2.44 Å", "log10_prefactor": 12.7}, {"step": "IrO2* + O* → IrO3*", "times": "7/3", "rev-vdW-DF2": [1.4, 1.76, -5.0, -1.8, 0.5], "r²SCAN+rVV10": [1.52, 1.95, -7.1, -3.5, -0.9], "optB88-vdW": [1.39, 1.74, -4.8, -1.6, 0.7], "RPBE": [1.37, 1.66, -4.0, -0.9, 1.2], "bonds_at_the_saddle": "Ir–O 2.78 Å", "log10_prefactor": 13.7}]}]}, "competing_reactions": {"fastest_steps_of_each_reactant_and_ligand": {"Ir(C2H4)2(acac)*": [{"step": "Ir(C2H4)2(acac)* → Ir(C2H4)2* + acac*", "values": "as above"}, {"step": "Ir(C2H4)2(acac)* → Ir(C2H4)(acac)* + C2H4*", "note": "Its top is the highest of several saddles.", "rev-vdW-DF2": [-2.37, 0.22, 11.0, 11.5, 11.8], "r²SCAN+rVV10": [-2.45, 0.33, 9.9, 10.5, 11.0], "optB88-vdW": [-2.33, 0.14, 11.8, 12.2, 12.4], "RPBE": [-2.54, 0.0, 13.0, 13.1, 13.1], "bonds_at_the_saddle": "Ir–C 2.11 Å", "log10_prefactor": 13.4}, {"step": "Ir(C2H4)2(acac)* → Ir(CH3C(O)CC(CH3)O)(C2H4)2* + H*", "rev-vdW-DF2": [-1.66, 0.83, 6.0, 7.5, 8.5], "r²SCAN+rVV10": [-1.76, 0.93, 4.9, 6.6, 7.7], "optB88-vdW": [-1.49, 0.8, 6.4, 7.8, 8.8], "RPBE": [-1.42, 0.57, 8.8, 9.8, 10.5], "bonds_at_the_saddle": "C–H 1.52 Å", "log10_prefactor": 14.8}, {"step": "Ir(C2H4)2(acac)* → Ir(C2H4)2(acac)(g)", "rev-vdW-DF2": [3.2, 3.2, -14.2, -8.2, -4.0], "r²SCAN+rVV10": [3.92, 3.92, -21.9, -14.5, -9.4], "optB88-vdW": [3.1, 3.1, -13.1, -7.3, -3.2], "RPBE": [0.46, 0.46, 13.0, 13.1, 13.1], "log10_prefactor": 19.9}], "O2*": [{"step": "O2* → 2 O*", "values": "as above"}, {"step": "O2* → O2(g)", "rev-vdW-DF2": [2.56, 2.56, -10.3, -5.6, -2.4], "r²SCAN+rVV10": [2.52, 2.52, -9.8, -5.3, -2.1], "optB88-vdW": [2.58, 2.58, -10.4, -5.7, -2.5], "RPBE": [1.97, 1.97, -4.0, -0.4, 2.0], "log10_prefactor": 16.9}], "C2H4*": [{"step": "C2H4* → CH2CH* + H*", "values": "as above"}, {"step": "C2H4* → 2 CH2*", "rev-vdW-DF2": [-0.19, 1.06, 2.4, 4.3, 5.7], "r²SCAN+rVV10": [-0.26, 1.05, 2.5, 4.4, 5.7], "optB88-vdW": [-0.18, 1.08, 2.1, 4.1, 5.5], "RPBE": [-0.22, 1.05, 2.5, 4.4, 5.7], "bonds_at_the_saddle": "C–C 2.05 Å", "log10_prefactor": 13.6}, {"step": "C2H4* → C2H4(g)", "rev-vdW-DF2": [2.01, 2.01, -4.3, -0.7, 1.8], "r²SCAN+rVV10": [2.26, 2.26, -7.0, -2.9, -0.1], "optB88-vdW": [1.94, 1.94, -3.6, -0.1, 2.3], "RPBE": [1.32, 1.32, 3.0, 5.3, 7.0], "log10_prefactor": 17.0}], "acac*": [{"step": "acac* → CH3C(O)CC(CH3)O* + H*", "rev-vdW-DF2": [-0.38, 0.55, 8.3, 9.2, 9.8], "r²SCAN+rVV10": [-0.44, 0.57, 8.1, 9.0, 9.7], "optB88-vdW": [-0.37, 0.57, 8.2, 9.1, 9.7], "RPBE": [-0.48, 0.51, 8.8, 9.6, 10.1], "bonds_at_the_saddle": "C–H 1.49 Å", "log10_prefactor": 14.1}, {"step": "acac* → CH3C(CH)O* + CH3CO*", "values": "as above"}, {"step": "acac* + O* → CH3C(O)CC(CH3)O* + OH*", "rev-vdW-DF2": [-0.09, 1.92, -6.7, -3.3, -0.9], "r²SCAN+rVV10": [-0.12, 2.01, -7.7, -4.1, -1.6], "optB88-vdW": [-0.11, 1.88, -6.3, -3.0, -0.6], "RPBE": [-0.2, 2.28, -10.5, -6.5, -3.6], "bonds_at_the_saddle": "C–H 1.32 Å, H–O 1.40 Å", "log10_prefactor": 13.6}]}, "the_precursor_alone": {"about": "One dose and purge of the precursor on the clean face at 400 °C, in rev-vdW-DF2's simulation.", "gases_given_off_less_taken_up_per_nm2": {"H2(g)": 12, "CO(g)": 3.4, "Ir(C2H4)2(acac)(g)": -1.7, "C2H4(g)": 0.52, "CH2CO(g)": 0.016, "C2H2(g)": 0.0058}, "left_on_each_nm2": {"C2*": 5.5}, "one_of_its_routes": "Ir(C2H4)2(acac)(g) → Ir(s) + 2 C2H4(g) + 2 CO(g) + 7/2 H2(g) + 3/2 C2*", "steps": [{"step": "Ir(C2H4)2(acac)(g) → Ir(C2H4)2(acac)*", "values": "as above"}, {"step": "Ir(C2H4)2(acac)* → Ir(C2H4)2* + acac*", "values": "as above"}, {"step": "acac* → CH3C(O)CC(CH3)O* + H*", "values": "as above"}, {"step": "CH3C(O)CC(CH3)O* → CH3C(O)CC(CH2)O* + H*", "rev-vdW-DF2": [-0.12, 0.86, 4.5, 5.8, 6.7], "r²SCAN+rVV10": [-0.32, 0.89, 4.1, 5.5, 6.5], "optB88-vdW": [0.01, 0.89, 4.2, 5.6, 6.6], "RPBE": [0.61, 1.15, 1.4, 3.2, 4.6], "bonds_at_the_saddle": "C–H 1.93 Å", "log10_prefactor": 13.4}, {"step": "CH3C(O)CC(CH2)O* → CH3C(O)CC(CH)O* + H*", "rev-vdW-DF2": [-0.3, 0.63, 7.4, 8.3, 9.0], "r²SCAN+rVV10": [-0.48, 0.54, 8.4, 9.1, 9.7], "optB88-vdW": [-0.16, 0.77, 5.9, 7.1, 8.0], "RPBE": [-0.13, 0.81, 5.5, 6.8, 7.7], "bonds_at_the_saddle": "C–H 1.43 Å", "log10_prefactor": 13.9}, {"step": "CH3C(O)CC(CH)O* → CH2C(O)CC(CH)O* + H*", "rev-vdW-DF2": [-0.44, 0.71, 6.0, 7.1, 7.9], "r²SCAN+rVV10": [-0.49, 0.65, 6.6, 7.6, 8.3], "optB88-vdW": [-0.41, 0.79, 5.1, 6.3, 7.2], "RPBE": [-0.4, 0.91, 3.8, 5.3, 6.3], "bonds_at_the_saddle": "C–H 1.37 Å", "log10_prefactor": 13.3}, {"step": "CH2C(O)CC(CH)O* → CH2C(O)CCO* + CH*", "rev-vdW-DF2": [-0.09, 1.33, 0.4, 2.8, 4.5], "r²SCAN+rVV10": [-0.07, 1.38, -0.2, 2.3, 4.1], "optB88-vdW": [-0.05, 1.35, 0.2, 2.6, 4.3], "RPBE": [-0.26, 1.31, 0.6, 3.0, 4.6], "bonds_at_the_saddle": "C–C 2.25 Å", "log10_prefactor": 14.5}, {"step": "Ir(C2H4)2* → Ir(C2H4)* + C2H4*", "values": "as above"}, {"step": "CH2C(O)CCO* → CHC(O)CCO* + H*", "rev-vdW-DF2": [-0.11, 0.64, 8.2, 9.2, 9.9], "r²SCAN+rVV10": [-0.22, 0.67, 7.8, 8.9, 9.6], "optB88-vdW": [-0.02, 0.67, 7.8, 8.9, 9.6], "RPBE": [-0.21, 0.47, 10.0, 10.7, 11.2], "bonds_at_the_saddle": "C–H 1.48 Å", "log10_prefactor": 14.8}, {"step": "CHC(O)CCO* → CHC(C)O* + CO*", "rev-vdW-DF2": [-1.73, 0.51, 8.3, 9.2, 9.9], "r²SCAN+rVV10": [-1.87, 0.59, 7.5, 8.5, 9.3], "optB88-vdW": [-1.75, 0.46, 8.8, 9.6, 10.2], "RPBE": [-2.02, 0.45, 9.0, 9.8, 10.3], "bonds_at_the_saddle": "C–C 1.93 Å", "log10_prefactor": 13.7}, {"step": "CHC(C)O* → CCO* + CH*", "rev-vdW-DF2": [-0.02, 0.92, 4.3, 5.9, 7.1], "r²SCAN+rVV10": [-0.06, 0.97, 3.8, 5.5, 6.7], "optB88-vdW": [0.04, 0.9, 4.4, 6.1, 7.2], "RPBE": [0.0, 0.91, 4.3, 5.9, 7.1], "bonds_at_the_saddle": "C–C 2.20 Å", "log10_prefactor": 14.0}, {"step": "Ir(C2H4)* → Ir* + C2H4*", "values": "as above"}, {"step": "C2H4* → C2H4(g)", "times": "2", "values": "as above"}, {"step": "CCO* → CO* + C*", "rev-vdW-DF2": [-1.06, 0.35, 9.6, 10.2, 10.7], "r²SCAN+rVV10": [-1.23, 0.32, 9.9, 10.5, 10.9], "optB88-vdW": [-1.14, 0.31, 10.0, 10.6, 11.0], "RPBE": [-1.28, 0.14, 11.8, 12.0, 12.2], "bonds_at_the_saddle": "C–C 1.76 Å", "log10_prefactor": 13.3}, {"step": "CO* → CO(g)", "times": "2", "values": "as above"}, {"step": "CH* → C* + H*", "times": "1/2", "values": "as above"}, {"step": "CH* + C* → CHC*", "times": "3/2", "rev-vdW-DF2": [-0.23, 1.12, 1.4, 3.5, 4.9], "r²SCAN+rVV10": [-0.16, 1.18, 0.8, 3.0, 4.5], "optB88-vdW": [-0.19, 1.12, 1.4, 3.4, 4.9], "RPBE": [-0.15, 1.17, 0.9, 3.0, 4.5], "bonds_at_the_saddle": "C–C 2.28 Å", "log10_prefactor": 13.3}, {"step": "CHC* → C2* + H*", "times": "3/2", "rev-vdW-DF2": [0.2, 1.07, 3.0, 4.9, 6.1], "r²SCAN+rVV10": [0.09, 1.04, 3.3, 5.1, 6.3], "optB88-vdW": [0.26, 1.13, 2.4, 4.3, 5.7], "RPBE": [0.26, 1.14, 2.4, 4.3, 5.6], "bonds_at_the_saddle": "C–H 1.53 Å", "log10_prefactor": 14.3}, {"step": "2 H* → H2*, with no saddle by assumption", "times": "7/2", "values": "as above"}, {"step": "H2* → H2(g)", "times": "7/2", "values": "as above"}, {"step": "Ir* → Ir(s)", "values": "as above"}]}, "by_thermodynamics": {"about": "Each reactant's most favourable overall reaction by itself or with the film, whatever its rate, among the calculated solids and this network's gases, by rev-vdW-DF2's free energy at 300 °C.", "Ir(C2H4)2(acac)": {"reaction": "Ir(C2H4)2(acac)(g) → Ir(s) + 17/4 C(s) + CO2(g) + 15/4 CH4(g)", "electronic energy, and free energy at 200, 300 and 400 °C with each gas at 1 bar, in eV": {"rev-vdW-DF2": [-4.35, -6.82, -7.28, -7.73], "r²SCAN+rVV10": [-4.37, -6.84, -7.31, -7.76], "optB88-vdW": [-4.28, -6.75, -7.21, -7.66], "RPBE": [-4.21, -6.68, -7.14, -7.59]}, "agreement": "The functionals agree on the sign at 300 °C, where they differ by up to 0.17 eV, or 2% of its mean size."}, "O2": {"reaction": "Ir(s) + O2(g) → IrO2(s)", "electronic energy, and free energy at 200, 300 and 400 °C with each gas at 1 bar, in eV": {"rev-vdW-DF2": [-2.81, -1.81, -1.61, -1.41], "r²SCAN+rVV10": [-2.98, -1.98, -1.78, -1.58], "optB88-vdW": [-3.06, -2.06, -1.87, -1.67], "RPBE": [-1.8, -0.8, -0.61, -0.41]}, "agreement": "The functionals agree on the sign at 300 °C, where they differ by up to 1.26 eV, or 86% of its mean size."}}, "decomposition_in_the_gas": {"method": "Single points in Gaussian bases in our DFT code, on PBE0-D3(BJ) structures, for the single steps that a search with the learned potential OrbMol-v2 found likeliest. Saddles have transition-state theory's rates, and bonds that break without one a ceiling, from rejoining at every collision. The rates are for 10 Pa of the vapour in 100 Pa of N2, and are forward ones alone, so less is lost where the products rejoin. Surfaces, chains and routes of several steps aren't counted, and can be far faster. Against 5 measured rates of silanes' and aluminium alkyls' eliminations at high pressure, the rates were off by a mean factor of 18.1 in ωB97M-V, 19.8 in PBE0-D3(BJ) and 86.0 in r²SCAN-D4. As free-energy barriers, in ωB97M-V, 8 differences between them of over 0.2 eV (0.68 on average) were 29% off, and 100% had the right sign. So ωB97M-V missed our pass mark (tenfold, with differences under 50% off and 85% right in sign). No transition metal's rate was checked, nor the slowing at low pressure. These rates aren't in the simulation.", "Ir(C2H4)2(acac)": {"no_result": "It isn't given here."}, "O2": {"fastest_at_400_°C": "O2 → 2 O", "log10 of a ceiling on the calculated channels' forward rate per second at 200, 300 and 400 °C": {"ωB97M-V": [-48.3, -38.7, -32.0], "PBE0-D3(BJ)": [-49.1, -39.4, -32.5], "r²SCAN-D4": [-51.4, -41.2, -34.1], "ωB97M(2)": [-47.9, -38.4, -31.7], "CCSD(T)": [-45.8, -36.6, -30.2]}}}}, "simulated_growth": {"about": "Simulated every 25 °C. Growth is the metal's atoms a nm² in the last cycle, and counts from 0.15. It's unlimited, as in chemical vapour deposition, if it's over 30 or if a dose of the precursor by itself still deposits over a quarter as much after 200 to 1,900 s of it, on the shared steps, which lack any traps or routes that this cycle's add. That deposit may then still be changing, by tenfold or more. What one reactant deposits otherwise is named at about that share, and etching is a net loss of the metal. Such rates assume an endless supply of gas. Self-limited growth needn't be saturated, since the cycle may clear the residues that stop a reactant by itself. A window is where growth is self-limited, the metal's share of the deposit is within 9 at.% of the film's, the precursor doesn't go on depositing with its residues, and no foreign solid is named. One is named only if it's favoured at the end of every dose (in unlimited growth, of the precursor's), among the elements and the incomplete set of compounds, nearly all binary, that were calculated. The face also has to hold over one atom a nm² of each of its foreign elements, even if only in whole ligands, so a solid may be favoured within a window too. Of several, the one that gains most for each of its atoms is named, though another may be more stable. All four functionals put every checked deposition from a halide, a carbonyl or RuO4 too far uphill, by about half of its enthalpy's mean size, so a lack of growth, or etching, may be false even where they agree.", "doubt": "In the model all sites are alike, and each fragment and top has the best place that was found, so on this face every site can act as the step's edge, and the terraces have no paths of their own. The precursor's carbon has no sink in the model's main runs, so any that stays shuts the face, and limits the growth by assumption. A lack of deposition by the precursor alone, or a window's upper end, is therefore no sign that it's stable. In the other limit, if its carbon can also become graphite with no barrier, which may be too easy, the precursor alone first goes on depositing at 200 °C in rev-vdW-DF2. Only bare C atoms and chains become graphite, so any other fragments can jam the face, and delay that by over 100 K. IrO2 or IrO3 leaves as fast as its vapour pressure in the model allows at 325 to 650 °C in rev-vdW-DF2; 500 to 650 °C in r²SCAN+rVV10; 325 to 650 °C in optB88-vdW. That rate is an upper bound, and the pressure can be several powers of ten off, so any etching, onset or end of growth there is unsure. Up to 400 °C the film is etched as IrO3 in only some functionals (400 °C in rev-vdW-DF2; 100 to 400 °C in RPBE), so that may be their error. At 100 °C that gas's vapour pressure is about 1e-16 Pa in rev-vdW-DF2, 1e-25 Pa in r²SCAN+rVV10, 1e-17 Pa in optB88-vdW and 1e3 Pa in RPBE. In rev-vdW-DF2 at 125 to 475 °C the cycles leave over 1.5 units of adsorbed oxide on each nm². It's crowded by its footprint, a rough rule on which the growth can depend strongly.", "rev-vdW-DF2": {"outcomes": {"50 to 100 °C": "no growth of Ir, with solid C favoured", "125 to 175 °C": "no growth of Ir, with solid IrO2 favoured", "200 to 375 °C": "self-limited growth", "400 to 650 °C": "etching"}, "°C": [100, 150, 200, 250, 300, 350, 400], "Ir in a cycle": [-0.014, 0, 1.1, 3.2, 3.3, 2.6, -4.0], "Ir from the precursor alone, with no sink for its carbon": [0, 0, 0, 0, 0, 0, 0], "Ir from the precursor alone, if its residues can form solids, and its carbon graphite, with no barrier": [0, 0.017, 5.7, 8.9, 83, 1200, 8700], "still_changing_in_the_last_cycle": "100 °C", "earlier_cycles_that_did_grow_where_the_last_doesn't,_if_ten_or_more": {"175 °C": 11}, "C left in broken ligands by its first dose": [15, 15, 14, 12, 11, 11, 11], "at_175_°C_where_the_cycles_give_no_growth": {"left_on_each_nm2": {"CH3C(O)O*": 6.0, "IrO3*": 3.1, "O*": 0.94, "IrO2*": 0.72}, "most_limiting_step": "CH3C(O)O* → CH2C(O)O* + H*, in the dose and purge of O2. Its barrier on the bare face is 1.41 eV. Made ten times faster both ways, it raises the growth a few cycles later from 0.12 to 1.5, the most of 37 tried that pile up no residue. Over the last 20 of 200 more cycles the mean growth is 1.5 with that haste, and 0.12 without."}}, "r²SCAN+rVV10": {"outcomes": {"50 to 125 °C": "no growth of Ir, with solid C favoured", "150 °C": "no growth of Ir, with solid IrO2 favoured", "175 to 200 °C": "self-limited growth, with solid C favoured", "225 to 575 °C": "self-limited growth", "600 to 650 °C": "etching"}, "°C": [100, 150, 200, 250, 300, 350, 400], "Ir in a cycle": [0, 0, 2.8, 3.4, 3.4, 3.2, 2.9], "Ir from the precursor alone, with no sink for its carbon": [0, 0, 0, 0, 0, 0, 0], "Ir from the precursor alone, if its residues can form solids, and its carbon graphite, with no barrier": [0, 0, 0.027, 6.0, 8.1, 61, 810], "still_changing_in_the_last_cycle": "125 °C", "C left in broken ligands by its first dose": [15, 14, 15, 14, 12, 11, 11], "at_150_°C_where_the_cycles_give_no_growth": {"left_on_each_nm2": {"CH3C(O)O*": 4.0, "IrO3*": 2.2, "IrO2*": 1.6, "O*": 1.3}, "most_limiting_step": "None was confirmed. Making CH2C(O)CC(CH)O* → CH2C(O)CCO* + CH* ten times faster both ways raises the growth a few cycles later from 0.0048 to 0.047, the most of 5 tried that pile up no residue, but that gain fades. Over the last 20 of 200 more cycles the mean growth is 0.0056 with that haste, and 0.0042 without. No other step was followed so long."}}, "optB88-vdW": {"outcomes": {"50 to 75 °C": "no growth of Ir, with solid C favoured", "100 to 200 °C": "no growth of Ir, with solid IrO2 favoured", "225 to 400 °C": "self-limited growth", "425 to 650 °C": "etching"}, "°C": [100, 150, 200, 250, 300, 350, 400], "Ir in a cycle": [-0.017, 0.012, 0.1, 3.2, 4.1, 3.7, 1.2], "Ir from the precursor alone, with no sink for its carbon": [0, 0, 0, 0.014, 0.017, 0.025, 0.064], "Ir from the precursor alone, if its residues can form solids, and its carbon graphite, with no barrier": [0, 0.005, 0.017, 9.7, 22, 330, 3900], "C left in broken ligands by its first dose": [16, 16, 15, 12, 11, 11, 11], "at_200_°C_where_the_cycles_give_no_growth": {"left_on_each_nm2": {"CH3C(O)O*": 6.0, "O*": 4.7, "IrO3*": 2.9}, "most_limiting_step": "CH3C(O)O* → CH2C(O)O* + H*, in the dose and purge of O2. Its barrier on the bare face is 1.50 eV. Made ten times faster both ways, it raises the growth a few cycles later from 0.1 to 1, the most of 43 tried that pile up no residue. Over the last 20 of 200 more cycles the mean growth is 1 with that haste, and 0.1 without."}}, "RPBE": {"outcomes": {"50 to 75 °C": "no growth of Ir, with solid C favoured", "100 to 200 °C": "etching, with solid C favoured", "225 to 650 °C": "etching"}, "°C": [100, 150, 200, 250, 300, 350, 400], "Ir in a cycle": [-0.41, -1.9, -7.8, -440, -4600, -12000, -23000], "Ir from the precursor alone, with no sink for its carbon": [0.014, 0.013, 0.011, 0.011, 0.011, 0.011, 0.012], "Ir from the precursor alone, if its residues can form solids, and its carbon graphite, with no barrier": [0.015, 0.013, 0.016, 0.051, 0.23, 0.89, 2.3], "still_changing_in_the_last_cycle": "75 °C", "C left in broken ligands by its first dose": [7.2, 6.9, 5.2, 4.6, 3.9, 3.2, 3.3], "at_75_°C_where_the_cycles_give_no_growth": {"left_on_each_nm2": {"O2*": 9.0, "H*": 5.5, "CH3C(CH)O*": 2.4, "CHC*": 1.6}}}, "rev-vdW-DF2, if every adsorbate crowds every other": {"50 °C": "no growth of Ir, with solid IrO2 favoured", "75 °C": "no growth of Ir, with solid C favoured", "100 °C": "no growth of Ir, with solid IrO2 favoured", "125 to 150 °C": "no growth of Ir, with solid C favoured", "175 to 300 °C": "no growth of Ir, with solid IrO2 favoured", "325 °C": "no growth of Ir, with solid C favoured", "350 to 375 °C": "self-limited growth", "400 to 650 °C": "etching"}}, "one_simulated_cycle": {"about": "Cycle 3 of rev-vdW-DF2's simulation at 300 °C, on each nm². Only the largest amounts are given.", "doses": [{"dose": "Ir(C2H4)2(acac)", "gases_given_off_less_taken_up": {"H2(g)": 15, "CO(g)": 12, "H2O(g)": 3.8, "Ir(C2H4)2(acac)(g)": -3.3, "C2H4(g)": 3.2, "CO2(g)": 0.47, "CH2CO(g)": 0.055}, "left_after_its_purge": {"C2*": 5.2, "O*": 0.58, "CHC*": 0.12, "H*": 0.088}}, {"dose": "O2", "gases_given_off_less_taken_up": {"O2(g)": -16, "CO2(g)": 11, "H2O(g)": 0.1, "CO(g)": 0.027, "IrO3(g)": 0.02}, "left_after_its_purge": {"IrO3*": 2.4, "IrO2*": 1.4, "O*": 1.2}}]}, "simulated_window_up_to_400_°C": {"rev-vdW-DF2": "200 to 375 °C", "r²SCAN+rVV10": "225 to 400 °C", "optB88-vdW": "225 to 400 °C", "RPBE": "none", "agreement": "The functionals disagree on whether there is one.", "rev-vdW-DF2, if every adsorbate crowds every other": "350 to 375 °C", "what the precursor's own deposition leaves of each window if its carbon can also become graphite with no barrier": {"rev-vdW-DF2": "none", "r²SCAN+rVV10": "none", "optB88-vdW": "none"}, "caveat": "Within rev-vdW-DF2's window, a long dose of the precursor by itself favours solid C. It might go on decomposing on that solid, which the model can't show, so a real window may end far lower.", "solids_within_a_cycle": "At 300 °C rev-vdW-DF2 favours solid C after Ir(C2H4)2(acac), by 1.05 eV an atom; and IrO2 after O2, by 0.42 eV an atom. The model keeps such atoms on top, for another dose to remove, so a real film may be less pure, or that solid.", "self-limited growth, without the window's other conditions": {"rev-vdW-DF2": "200 to 375 °C", "r²SCAN+rVV10": "175 to 400 °C", "optB88-vdW": "225 to 400 °C", "RPBE": "none"}}}